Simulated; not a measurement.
{"title": "A matched pair for the selective deposition of SiO₂: Si(OH)(OtBu)₃, with no inhibitor, on W(110) and on Si₃N₄", "precursor": "Si(OH)(OtBu)₃ [tris(tert-butoxy)(hydroxy)silane]", "series": ["Selective deposition: each precursor, with no inhibitor, on two surfaces. The first is bare W(110), and the second is amorphous Si₃N₄ with 4.3 NH₂ and 4.3 NH per nm²"], "method": "Plane-wave PAW DFT, on periodic slabs. Learned potentials quenched any glass and proposed the poses and paths, and r²SCAN+rVV10 refined the lowest, so it gives the structures, bond lengths and charges. The other functionals' energies are single points on those structures, with hybrids only where the slab has a gap. A lower pose or path may exist, and only a few sorts of first reaction were searched.", "known_errors": "Such calculations failed our test of whether they predict a measured selectivity. A kinetic rule, which we fixed beforehand, turned their energies into a call of growth on one surface, on the other, or with no selectivity. It was right for 22 of 50 published cases (44%), where always saying “no selectivity” is right for 25. Of the 25 selective cases it got 6 and had 3 backwards, and it called 9 of the other 25 selective. Where all the functionals agreed it was right for 19 of 38. On 24 further cases it got 11, as does that same guess. This tests the slabs, the energies and that rule together, and says nothing of any one energy's accuracy. The simpler comparisons of rates that are given here weren't tested themselves, and neither they nor the methods' agreement should be read as a forecast of whether or where a film grows. Each surface is one small, ideal patch, which is taken to stay as it is. A rate is that of the most reactive site that was found, however scarce, so a face with few such sites can seem as reactive as one with many. Steps, grain boundaries, dirt, later reactions, the precursor's decomposition in the gas and the growth of nuclei are left out, so a ratio of first steps' rates isn't a film's selectivity. This method's transition states missed our check against measurements: r²SCAN+rVV10 put 18 of 19, mostly of small molecules on silicon and metals, lower against the gas than experiments do, and was off by 0.38 eV on average (76% of their mean size, or 3.7 decades in a rate at 250 °C), and rev-vdW-DF2 by 0.30 eV (59%). A second check judged r²SCAN+rVV10's mean errors by pass marks that we fixed beforehand. Its measurements are mostly of small molecules, and its desorptions mostly of weakly bound ones, near 200 K. The 55 free-energy barriers to desorption from metals were 22% off, mostly too high, which passes, but is no better than guessing one value for all (rev-vdW-DF2 was 30% off, mostly too low, and misses). Without Au and Ag r²SCAN+rVV10's error is 32%, which would miss. The 31 on bare oxides and graphite were 18% off, which passes (rev-vdW-DF2 was 29% off, and misses). The 20 prefactors of desorption were 1.5 decades off, mostly too high, which only just passes, but is no better than guessing one value for all. The 16 free-energy barriers to a first reaction on metals were 26% off, mostly too low, which misses (rev-vdW-DF2 was 26% off, mostly too low, and misses). The 14 free-energy barriers to a layer's decomposition on metals were 51% off, mostly too high, which misses, and is no better than guessing one value for all (rev-vdW-DF2 was 50% off, and misses). The worst was four times too high, in a perfect layer that left its fragments no free site, and 3 more layers gave no value. The 10 chances that a precursor reacts at a collision were 4.2 decades off, too high in 8, which misses, and is no better than guessing one value for all (rev-vdW-DF2 was 4.0 decades off, too high in 8, and misses). About half of those references are our estimates from the dose that saturates a face, whereas the calculation is for its best site. The 12 chances that H₂ or CH₄ reacts at a collision with a metal were 1.6 decades off, too high in 12, which passes (rev-vdW-DF2 was 1.0 decades off, too high in 10, and passes). The 43 full layers' densities were 27% off, which misses. On metals the outcome was right for 42 of 43 molecules that react on heating, and 18 of 27 that leave whole, which misses. Another 5 of its slowest cases hadn't ended. No rate was checked for a precursor of Mo, Ru or Hf, on a native oxide, or for any precursor on a layer. The Si₃N₄ slab isn't in its lowest form. The values here count from the slab as it was prepared, unless they say otherwise.", "definitions": "Energies are electronic ones, in eV, with no zero-point term. A binding energy, a top and a reaction energy count from the surface and the molecule apart, and are negative where they lie lower. A reaction's top is its highest saddle, or what stands in for one, and its products may lie higher still. Its barrier is that top above the whole molecule's bound state, as it's given. No barrier was searched between that state and the gas or a path's start, so the desorption barrier is taken as the binding's size. A reaction's values are those of the site where its path was followed, and its product may lie lower at another. A table of the fastest reaction's rates takes each method's own fastest at each temperature. A star marks what is bound to the surface, and ·H a molecule or ligand that has taken up a hydrogen.", "rates": {"about": "Rates are by transition-state theory, from each named method's energies on r²SCAN+rVV10's structures, with a value for each temperature. The spread is the range of the methods' logarithms. rev-vdW-DF2 and optB88-vdW are close kin, so their agreement shows little. Gases are ideal, with their translation, rigid rotation, symmetry number and spin. Calculated vibrations are r²SCAN+rVV10's harmonic ones, of the whole molecule and of the surface's light atoms that it engages. A small imaginary one counts as real, and any under 50 cm⁻¹ is raised to that. Estimated vibrations come from a rule of ours, which turns a gas's rigid motions into soft vibrations and is fitted to calculated ones, so their prefactors are only typical ones. On 919 calculated states, most of them outside that fit, it misses the free energy's thermal part by 12% on average (about 13-fold in a rate at 280 °C), and by far more with bulky ligands, so it's shifted to match a like calculated state where there is one. Every site is taken to cover 0.2 nm², to match the calculated one, to ignore its neighbours and to trap each molecule that strikes it while it's empty. Desorption follows from that by detailed balance. “At once” marks a constant over kT/h, about 10¹³ s⁻¹, where this theory fails and no spread is given. A reaction's rate is how fast an unreacted site is converted for good, if that were its only reaction. A product can fall back until its by-product leaves, or until a further step uses it up, which is assumed to take a second. Only the time that a site spends unreacted is counted, so a rate can exceed that step's. An H atom that splits off an arriving molecule on a metal is assumed not to return. The rate includes the wait for a molecule, so it can't exceed the collisions, and methods that all reach that limit may still differ on the barrier. Tunnelling, other conformers and a weakly bound molecule's free gliding are left out, so the spread isn't the whole error. These are single steps on an ideal face, and not rates of growth.", "celsius": [150, 250, 350], "pressures_Pa": {"precursor": 10}}, "surfaces": {"W(110)": {"is": "bare W(110)", "work_function_eV": {"r²SCAN+rVV10": 4.99}}, "Si₃N₄": {"is": "amorphous Si₃N₄ with 4.3 NH₂ and 4.3 NH per nm²", "note": "This is one patch of 1.2 nm² of one glass, whose sites differ from each other and from other patches'. Its top has tetrahedra that share an edge, which may be unusually reactive.", "slab's_band_edges_from_the_vacuum_eV": {"r²SCAN+rVV10": {"highest_filled": -4.53, "lowest_empty": -0.76}, "HSE06-D3(BJ)": {"highest_filled": -5.15, "lowest_empty": -0.75}}}}, "precursor_on_the_clean_surfaces": {"W(110)": {"cell": "1.13 nm², 64 atoms before the gas, 3×3 k-points and 540 eV", "doubts": ["Some of these results are doubtful; see the notes after them."], "whole_molecule": {"held_by": "2 bonds between its Si and the face's W and 4 bonds between its O and the face's W", "shortest_distances_Å": {"its Si to the face's W": 2.66, "its O to the face's W": 2.16}, "its_most_stretched_bond": "Si–O, by 22%", "bader_charge_of_the_bound_molecule_e": -1.03, "binding_energy_eV": {"r²SCAN+rVV10": -2.05, "rev-vdW-DF2": -1.57, "optB88-vdW": -1.61, "spread": "0.48 eV (23%)"}, "vibrations": "calculated", "desorption": {"log10_prefactor_per_second_at_250_C": 20.9, "log10_rate_constant_per_second": {"r²SCAN+rVV10": [-3.9, 0.8, 4.0], "rev-vdW-DF2": [1.8, 5.5, 7.9], "optB88-vdW": [1.3, 5.1, 7.6], "spread": [5.7, 4.7, 3.9]}}}, "fastest_reaction_by_r²SCAN+rVV10_at_250_C": {"equation": "Si(OH)(OtBu)₃ → Si(OH)(OtBu)₂* + OtBu*", "doubts": ["Some of these results are doubtful; see the notes after them."], "sort": "scission of its Si–OtBu bond", "lengths_at_its_top_Å": {"Si–O, parting": 1.96}, "bader_charge_of_the_gas's_atoms_at_its_end_e": -1.26, "barrier_eV": {"r²SCAN+rVV10": 0.19, "rev-vdW-DF2": 0.08, "optB88-vdW": 0.06, "spread": "0.13 eV (68%)"}, "top_eV": {"r²SCAN+rVV10": -1.87, "rev-vdW-DF2": -1.49, "optB88-vdW": -1.55, "spread": "0.38 eV (20%)"}, "reaction_energy_eV": {"r²SCAN+rVV10": -3.33, "rev-vdW-DF2": -2.8, "optB88-vdW": -2.87, "spread": "0.53 eV (16%)"}, "vibrations": "calculated and estimated", "log10_prefactor_per_second_at_250_C": 12.8, "notes_on_the_results": {"doubts": ["On its path the molecule comes near its periodic image, so the values include that contact.", "Its reaction energy is that of a lower form of the product, to which no way was calculated."]}}, "log10_rate_of_the_fastest_reaction_per_site_per_second": {"r²SCAN+rVV10": [4.2, 4.2, 4.1], "rev-vdW-DF2": [4.2, 4.2, 4.1], "optB88-vdW": [4.2, 4.2, 4.1], "spread": [0.0, 0.0, 0.0]}, "other_reactions": [{"equation": "Si(OH)(OtBu)₃ → Si(OtBu)₃* + OH*", "doubts": ["Some of these results are doubtful; see the notes after them."], "r²SCAN+rVV10": {"top_eV": -1.96, "reaction_energy_eV": -2.61}, "notes_on_the_results": {"doubts": ["On its path the molecule comes near its periodic image, so the values include that contact."]}}, {"equation": "Si(OH)(OtBu)₃ → C₁₂H₂₇O₄Si* + H*, by C–H scission", "doubts": ["Some of these results are doubtful; see the notes after them."], "r²SCAN+rVV10": {"top_eV": -1.57, "reaction_energy_eV": -2.7}, "notes_on_the_results": {"doubts": ["On its path the molecule comes near its periodic image, so the values include that contact."]}}], "notes_on_the_results": {"doubts": ["The bound molecule comes within 2.5 Å of its periodic image, so its energy includes that contact.", "The bound molecule has a bond far longer than in the gas (Si–O, by 22%), so it's only loosely called whole."]}}, "Si₃N₄": {"cell": "1.16 nm², 105 atoms before the gas, 1×1 k-points and 540 eV", "doubts": ["Some of these results are doubtful; see the notes after them."], "whole_molecule": {"held_by": "1 hydrogen bond between its H and the face's N and 1 hydrogen bond between its O and the face's H", "shortest_distances_Å": {"its H to the face's N": 1.81, "its O to the face's H": 2.13}, "its_most_stretched_bond": "O–H, by 4%", "bader_charge_of_the_bound_molecule_e": -0.05, "binding_energy_eV": {"r²SCAN+rVV10": -1.44, "rev-vdW-DF2": -1.31, "optB88-vdW": -1.69, "HSE06-D3(BJ)": -1.58, "ωB97M-V": -1.52, "spread": "0.38 eV (26%)"}, "vibrations": "calculated", "desorption": {"log10_prefactor_per_second_at_250_C": 19.6, "log10_rate_constant_per_second": {"r²SCAN+rVV10": [3.5, 6.6, 8.7], "rev-vdW-DF2": [5.0, 7.8, 9.7], "optB88-vdW": [0.6, 4.2, 6.7], "HSE06-D3(BJ)": [1.8, 5.3, 7.6], "ωB97M-V": [2.6, 5.8, 8.1], "spread": [4.4, 3.6, 3.0]}}}, "fastest_reaction_by_r²SCAN+rVV10_at_250_C": {"equation": "Si(OH)(OtBu)₃ → C₁₂H₂₇O₄Si* + H*, by O–H scission, opening one of the face's Si–N bonds", "doubts": ["Some of these results are doubtful; see the notes after them."], "sort": "scission of its O–H bond", "lengths_at_its_top_Å": {"O–H, parting": 1.91, "N–Si, parting": 1.84, "H–N, forming": 1.04, "O–Si, forming": 2.93}, "bader_charge_of_the_gas's_atoms_at_its_end_e": -0.44, "barrier_eV": {"r²SCAN+rVV10": 0.91, "rev-vdW-DF2": 0.85, "optB88-vdW": 0.82, "HSE06-D3(BJ)": 0.98, "ωB97M-V": 0.92, "spread": "0.16 eV (18%)"}, "top_eV": {"r²SCAN+rVV10": -0.53, "rev-vdW-DF2": -0.46, "optB88-vdW": -0.87, "HSE06-D3(BJ)": -0.6, "ωB97M-V": -0.6, "spread": "0.41 eV (77%)"}, "reaction_energy_eV": {"r²SCAN+rVV10": -1.85, "rev-vdW-DF2": -1.64, "optB88-vdW": -2.09, "HSE06-D3(BJ)": -1.88, "ωB97M-V": -1.95, "spread": "0.45 eV (24%)"}, "vibrations": "calculated", "log10_prefactor_per_second_at_250_C": 12.6, "notes_on_the_results": {"doubts": ["By r²SCAN+rVV10 at 250 °C its product mostly falls back, so its rate rests on the assumed further step, and would be higher if that is quicker.", "On its path the molecule comes near its periodic image, so the values include that contact.", "A path with a saddle 0.13 eV lower was passed over, for its poorer product or its other stages.", "Its reaction energy is that of a lower form of the product, to which no way was calculated."]}}, "log10_rate_of_the_fastest_reaction_per_site_per_second": {"r²SCAN+rVV10": [1.9, 0.6, -2.0], "rev-vdW-DF2": [1.6, -1.4, -3.7], "optB88-vdW": [3.0, 2.8, 0.0], "HSE06-D3(BJ)": [1.1, 1.0, -1.7], "ωB97M-V": [1.9, 1.6, -1.2], "spread": [1.9, 4.2, 3.7]}, "other_reactions": [{"equation": "NH₂* + Si(OH)(OtBu)₃ → C₁₂H₂₇O₄Si* + NH₃", "doubts": ["Some of these results are doubtful; see the notes after them."], "r²SCAN+rVV10": {"top_eV": -0.28, "reaction_energy_with_the_by_product_in_the_gas_eV": -1.51, "the_same_with_the_product_settled_to_a_lower_form_which_the_rates_do_not_use_eV": -1.71}, "notes_on_the_results": {"doubts": ["Another proposed path, which might be lower, came to nothing in DFT.", "On its path the molecule comes near its periodic image, so the values include that contact."]}}], "notes_on_the_results": {"doubts": ["The bound molecule comes within 2.7 Å of its periodic image, so its energy includes that contact."]}}}, "comparison": {"about": "These are calculated steps on ideal slabs, and no forecast of whether or where a film grows, even where the methods agree. A rule that we built on such steps called 22 of 50 published cases of selective deposition rightly (44%), where always saying “no selectivity” gets 25. What follows comes from the same states as the rates above. The precursor's uptake is how often an empty site gains it for at least a second. Where the bound molecule stays that long, every collision is assumed to count, less any that a calculated saddle before that state turns back. Otherwise it's the collisions times the chance of its likeliest reaction that leaves its central atom there. It has a range where a product can fall back or carry that atom off, or where the whole molecule, if it ignored its neighbours, would fill most sites but leaves within a second, as the further step that uses that state up takes a second or no time. Where r²SCAN+rVV10 has a by-product leave within that second, its calculated exit is the further step, and gives no range.", "log10_of_the_precursor's_uptake_on_W(110)_over_that_on_Si₃N₄": {"r²SCAN+rVV10": ["0.0 to 1.6", 3.5, "3.3 to 6.1"], "rev-vdW-DF2": [2.5, "3.2 to 5.5", "3.8 to 7.8"], "optB88-vdW": [0.0, "0.1 to 1.1", "0.6 to 4.1"], "spread": [2.5, 4.4, 3.7]}, "at_250_C": "By r²SCAN+rVV10, on W(110) the precursor is taken up by reacting (Si(OH)(OtBu)₃ → Si(OH)(OtBu)₂* + OtBu*), at about 10^4 s⁻¹. On Si₃N₄ the precursor is taken up by reacting (Si(OH)(OtBu)₃ → C₁₂H₂₇O₄Si* + H*, by O–H scission, opening one of the face's Si–N bonds), at about 10^1 s⁻¹. On Si₃N₄ that reaction may have an easier way than the one that is given, so the rate may be too low. Its calculated uptake is at least tenfold faster on W(110) by r²SCAN+rVV10 and rev-vdW-DF2, but left undecided between the two by optB88-vdW. It's over 1 s⁻¹ on both by r²SCAN+rVV10 and optB88-vdW."}, "run_times": {"about": "Measured hours of all the calculations that this pair draws on, most of which other records share. A card is a GPU.", "programs": ["dft", "dft", "PET-MAD-S 1.6.0", "simple-dftd3 1.7"], "r²SCAN+rVV10": {"core_hours": 986.76}, "rev-vdW-DF2": {"core_hours": 60.14}, "optB88-vdW": {"core_hours": 49.51}, "HSE06-D3(BJ)": {"core_hours": 24.54, "card_hours": 0.01}, "ωB97M-V": {"core_hours": 58.88, "card_hours": 0.01}, "searches, and other runs": {"core_hours": 318.45, "card_hours": 0.18}}}